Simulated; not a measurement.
{"formula": "Cu2InF8", "space_group": "C2/m", "property": "magnetic ground state among collinear orders", "method": {"name": "r²SCAN", "program": "dft", "known_error": "On oxides and halides that come out as metals without a U in our tests, it told rightly whether a magnet has a net moment or is an antiferromagnet in 25 of 44, and gave moments to 32 of 38 that have no magnetic order. Its competing phases and elements may have used one too. Put on one zero, their energies agreed within 0.13 meV per atom in nine of ten, but about one magnetic run in fifty ended in another state."}, "notes": ["The moments are spins alone, and a site's is that within a sphere whose radius is about 0.4 of its atom's shortest bond.", "A label such as F1 counts that element's sites, in the structure's order.", "Without a U, r²SCAN can turn an insulating oxide or halide with moments into a metal.", "r²SCAN can give a metal moments that are too large, or that the real one lacks, and can choose the wrong order."], "caution": "Some of these results are doubtful; see the notes after them.", "values": {"magnetic_order": "antiferromagnetic", "kind_of_order_is_decided_in_this_method": true, "net_moment_μB_per_formula_unit": 0.0, "site_moments_μB": {"Cu": [1.02, -1.02], "F1": [0.08, -0.08], "F2": [0.2, -0.2], "F3": [0.08, -0.08]}, "list_of_orders": [{"order": "the ground state's order (spins opposed in none of the Cu–Cu pairs at 3.01 Å, none at 4.26 Å, half at 4.68 Å and all at 7.38 Å)", "energy_meV_per_magnetic_atom": -4.2}, {"order": "spins opposed in none of the Cu–Cu pairs at 3.01 Å, none at 4.26 Å, half at 4.68 Å and none at 7.38 Å", "energy_meV_per_magnetic_atom": -4.1}, {"order": "spins opposed in none of the Cu–Cu pairs at 3.01 Å, none at 4.26 Å, all at 4.68 Å and none at 7.38 Å", "energy_meV_per_magnetic_atom": -3.7}, {"order": "parallel spins", "energy_meV_per_magnetic_atom": 0}, {"order": "spins opposed in all of the Cu–Cu pairs at 3.01 Å, all at 4.26 Å, half at 4.68 Å and all at 7.38 Å", "energy_meV_per_magnetic_atom": 120}]}, "structure": {"cell": {"a": 9.262, "b": 6.766, "c": 4.258, "beta": 90.99}, "sites": [["Cu", "4i", 0.3833, 0, 0.7499], ["In", "2a", 0, 0, 0], ["F", "4i", 0.1825, 0, 0.7293], ["F", "4i", 0.4093, 0, 0.2489], ["F", "8j", 0.1092, 0.2234, 0.2459]], "relaxed_in": "r²SCAN", "starting_structure": "a calculated one from the Alexandria database"}, "ground_state": {"method": "r²SCAN", "program": "dft", "energy_above_hull_meV_per_atom": 41}, "notes_on_the_results": {"notes": ["By their coarse meshes of k-points, the list's energies can be several meV off.", "Spins are parallel out to 4.26 Å, and opposed in half of the Cu–Cu pairs at 4.68 Å and in half at 4.72 Å. The spins form (110) layers 1.3 to 4.2 Å apart, two up and two down. The pairs that F bridges at over 140° are Cu–F–Cu at 4.26 Å (167°), all parallel.", "This is the lowest state found from 15 collinear starts. The list's distances and energies, per Cu, are from rougher runs with fewer k-points, on the structure relaxed from parallel spins. With the full k-points, and relaxed only where that promised a gain, this state lies 4.2 meV per Cu below parallel spins. Relaxing this order promised next to no gain, so its structure is the one to which the parallel start relaxed. The list leaves out further states, from +11.9 up.", "The ground state's Fermi level lies about 0.6 eV below a gap of about 0.6 eV, with 2 holes between them for every 22 atoms."]}}